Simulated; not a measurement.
{"formula": "CaYF5", "space_group": "C2/c", "property": "refractive index and optical absorption", "method": {"name": "r²SCAN by independent particles, moved to HSE06's gap, without excitons, local fields, phonons or spin–orbit coupling", "program": "dft", "known_error": "In our tests on 54 crystals with direct gaps over 1.2 eV, it missed the refractive index measured below the gap by 3% on average, while Abbe numbers were about a quarter too high, and absorption near the edge was often only half the measured."}, "notes": ["The onsets rest on HSE06's gap, which is too narrow in such halides, and leave out excitons, which lower a real edge and so take back part of that error. In our tests on five, that gap lay from 1.5 eV under the measured edge of absorption to 0.3 above it.", "The remaining notes are on the crystal's structure and ground state.", "The gap of a halide in r²SCAN is typically 25 to 35% too narrow, by our tests."], "values": {"refractive_index_at_long_wavelengths": 1.52, "electronic_permittivity": 2.32, "refractive_index_at_589_nm": 1.53, "refractive_index_at_589_nm_by_polarisation": {"at 40° from a": 1.51, "along b": 1.54, "at 44° from c": 1.54}, "birefringence_at_long_wavelengths": 0.028, "birefringence_at_589_nm": 0.029, "abbe_number": 100, "onset_of_direct_absorption_at_1_per_μm_eV": 9.55, "onset_above_band_gap_eV": 0.11, "onset_of_direct_absorption_at_10_per_μm_eV": 10.32, "direct_absorption_at_589_nm_per_μm": 0, "efficiency_of_an_ideal_solar_cell_0.5_μm_thick_by_direct_absorption_percent": 0.0}, "structure": {"cell": {"a": 4.204, "b": 15.231, "c": 5.536, "beta": 94.11}, "sites": [["Ca", "4e", 0, 0.1804, 0.25], ["Y", "4e", 0, 0.4222, 0.25], ["F", "4e", 0, 0.8721, 0.25], ["F", "8f", 0.0019, 0.3054, 0.9957], ["F", "8f", 0.2406, 0.4576, 0.6119]], "relaxed_in": "r²SCAN", "starting_structure": "a guess, made by putting other elements into another crystal's structure, and relaxing or resizing it with learned potentials"}, "ground_state": {"method": "r²SCAN", "program": "dft", "energy_above_hull_meV_per_atom": 51, "magnetic_order": "none"}, "notes_on_the_results": {"notes": ["Every transition is moved up by 1.46 eV, which makes the least direct gap 9.44 eV, as in HSE06. That is also its band gap.", "The transition across r²SCAN's least direct gap, at Γ, is weak: its Kane energy 2|p|²/m is 0.67 eV, as a mean over polarisations. The first transition at that point whose mean Kane energy is 1 eV or more lies 0.26 eV higher.", "Some polarisation reaches 1 per μm at 9.46 eV, and at 9.91 eV all of them do, a spread of 0.45 eV. The first polarisation lies nearly perpendicular to the bc plane and the last at 36° from c, 62° apart.", "Up to 16 eV, the mean ε₂, smoothed, has a peak of 4.2 at 12.2 eV."]}, "run_times": {"this_property": ["HSE06 single point with band energies (14 atoms, 36 k-points, bands at 5 k-points): 14 s on 16 vCPUs (AMD EPYC).", "r²SCAN single point with independent-particle optics, 2 runs (14 atoms, 108 k-points): 21 s (1 k-point for the optics, 53 empty bands) and 6.5 min (68 empty bands) on 4 vCPUs (AMD EPYC).", "Together these used 31 vCPU-minutes."]}}